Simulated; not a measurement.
{"material": "Ti(0001) on TeO₂(101) (paratellurite structure)", "family": "metal films on ceramics with which they would react", "design": {"metal": "Ti(0001)", "substrate": "TeO2(101)"}, "interface": "Ti(0001) on TeO₂(101) (paratellurite structure)", "metal_structure": "hcp", "model": "A clean film on a clean face, at 0 K. It is strained to a common cell with at least six of its atoms to a layer, and never to a smaller one or a multiple of that, even where the two lattices match, so it usually meets the face at many different sites. The work of adhesion is the work to part them, or twice the metal's surface energy if that is less. The contact angle follows from it by the Young–Dupré equation.", "method": "r²SCAN+rVV10 with PAW at 450 eV, in the DFT code. The learned potential PET-MAD searched for the face's reconstruction and the film's placing, and DFT relaxed the lowest that it found, with the ceramic's lower half held and the film's outer layers rigid. There is no dipole correction. Each material's crystal and surface energy, and an insulator's band edges, were calculated once beforehand, and aren't among this design's timed runs.", "check_against_measurements": {"summary": "This method failed its check. On 45 pairs that would react, changes in the work of adhesion were 1.3 J/m² from those of liquid drops, mostly read at second hand, where 0.45 was allowed and predicting none gives 0.94. Under half of the large changes had the right sign. The drops' works were divided by 0.78, for temperature. A real drop lies on the products of its reaction, while this film lies on the unreacted crystal. The angle was not scored, and the height and any barrier are unchecked.", "properties": {}}, "caution": "Some of these results are doubtful; see the notes after them.", "work_of_adhesion_J_per_m2": 4.81, "work_to_part_J_per_m2": 5.74, "work_to_part_before_sides_relax_J_per_m2": 13.7, "work_to_part_by_PET_MAD_J_per_m2": 5.6, "contact_angle_degrees": 0, "metal_surface_energy_J_per_m2": 2.4, "ceramic_surface_energy_mean_of_both_faces_J_per_m2": 0.53, "first_layer_above_highest_ceramic_atom_angstrom": 1.05, "first_layer_to_nearest_ceramic_atom": {"Ti–Te": {"least_angstrom": 2.66, "mean_angstrom": 3.47}, "Ti–O": {"least_angstrom": 1.84, "mean_angstrom": 2.18}}, "in_the_top_angstrom_of_a_cell_of_the_bare_face": "3 O and 2 Te", "area_angstrom2": 43.1, "film_principal_strains": [0.0255, -0.056], "angle_as_laid_between_film_shortest_in_plane_bond_and_face_shortest_repeat_degrees": 32.1, "k_mesh": [5, 3, 1], "electron_barrier_with_HSE06_edges_eV": 1.83, "ceramic_HSE06_gap_on_its_mesh_eV": 4.25, "barrier_range_over_the_middle_atoms_eV": 0.8, "barrier_definition": "The bulk's HSE06 conduction edge, lined up on the electrostatic potential at the slab's middle atoms, less the slab's r²SCAN+rVV10 Fermi level. The range is the span of those atoms' line-ups. That span is between single sites of a thin, relaxed slab, and isn't the mean's error. In 173 test designs the innermost atoms alone moved the mean by at most about 0.25 eV.", "bulk_HSE06_and_r2SCAN_edges_seconds_on_16_CPUs": 32, "crystals": ["TeO₂ is indexed in P41212, with a = 4.788 Å, c = 7.630 Å, as DFT relaxed it. It started from the Crystallography Open Database's entry 1530871, which PET-MAD relaxed first."], "structure_relaxed_by_PET_MAD": {"cell_angstrom": [[0.0, 4.788, 0.0], [-9.008, 0.0, 0.0], [0.0, 0.0, 32.3]], "elements": ["Te", "O", "O", "O", "Te", "O", "O", "Te", "O", "O", "O", "Te", "Te", "O", "O", "O", "Te", "O", "O", "Te", "O", "O", "O", "Te", "Te", "O", "O", "O", "Te", "O", "O", "Te", "O", "O", "O", "Te", "Ti", "Ti", "Ti", "Ti", "Ti", "Ti", "Ti", "Ti", "Ti", "Ti", "Ti", "Ti", "Ti", "Ti", "Ti", "Ti", "Ti", "Ti", "Ti", "Ti", "Ti", "Ti", "Ti", "Ti"], "positions_angstrom": [[-6.805, 0.039, 5.586], [-8.862, 4.063, 5.708], [-5.053, 0.873, 5.5], [-2.329, 0.701, 5.995], [-3.59, 2.063, 6.303], [-7.541, 1.398, 6.652], [-6.134, 3.712, 7.036], [-0.887, 4.584, 7.188], [-2.133, 3.184, 7.422], [-8.699, 3.139, 8.345], [-4.24, 1.671, 8.042], [-6.954, 2.504, 8.329], [-3.885, 0.102, 9.475], [-6.538, 4.107, 9.624], [-2.103, 0.656, 9.65], [-8.51, 1.106, 10.205], [-0.969, 2.279, 10.493], [-4.771, 1.241, 10.691], [-3.41, 3.616, 11.091], [-7.158, 4.651, 11.343], [-8.664, 3.545, 11.662], [-6.105, 3.062, 12.152], [-1.608, 1.735, 12.213], [-4.31, 2.52, 12.357], [-1.22, 0.023, 13.473], [-3.961, 4.172, 13.587], [-8.576, 0.975, 13.834], [-5.105, 1.537, 15.052], [-8.238, 2.406, 15.206], [-2.281, 0.997, 14.795], [-0.801, 3.537, 15.027], [-3.988, 4.926, 15.351], [-6.611, 2.614, 18.692], [-5.023, 0.207, 18.699], [-8.198, 0.213, 18.704], [-2.117, 2.294, 17.743], [-3.616, 1.001, 19.685], [-2.102, 3.483, 20.12], [-6.614, 0.928, 19.547], [-5.16, 3.368, 19.717], [-9.608, 1.004, 19.689], [-8.06, 3.374, 19.716], [-5.109, 1.691, 22.042], [-3.716, 4.099, 22.135], [-8.111, 1.692, 22.04], [-6.605, 4.078, 22.009], [-2.105, 1.589, 22.1], [-9.497, 4.101, 22.134], [-3.596, 1.034, 24.487], [-2.095, 3.428, 24.487], [-6.599, 1.034, 24.487], [-5.097, 3.428, 24.487], [-9.601, 1.034, 24.487], [-8.1, 3.428, 24.487], [-5.097, 1.832, 26.8], [-3.596, 4.226, 26.8], [-8.1, 1.832, 26.8], [-6.599, 4.226, 26.8], [-2.095, 1.832, 26.8], [-9.601, 4.226, 26.8]]}, "structure_relaxed_by_DFT": {"cell_angstrom": [[0.0, 4.788, 0.0], [-9.008, 0.0, 0.0], [0.0, 0.0, 32.3]], "elements": ["Te", "O", "O", "O", "Te", "O", "O", "Te", "O", "O", "O", "Te", "Te", "O", "O", "O", "Te", "O", "O", "Te", "O", "O", "O", "Te", "Te", "O", "O", "O", "Te", "O", "O", "Te", "O", "O", "O", "Te", "Ti", "Ti", "Ti", "Ti", "Ti", "Ti", "Ti", "Ti", "Ti", "Ti", "Ti", "Ti", "Ti", "Ti", "Ti", "Ti", "Ti", "Ti", "Ti", "Ti", "Ti", "Ti", "Ti", "Ti"], "positions_angstrom": [[-6.805, 0.039, 5.586], [-8.862, 4.063, 5.708], [-5.053, 0.873, 5.5], [-2.329, 0.701, 5.995], [-3.59, 2.063, 6.303], [-7.541, 1.398, 6.652], [-6.134, 3.712, 7.036], [-0.887, 4.584, 7.188], [-2.133, 3.184, 7.422], [-8.699, 3.139, 8.345], [-4.24, 1.671, 8.042], [-6.954, 2.504, 8.329], [-3.885, 0.102, 9.475], [-6.538, 4.107, 9.624], [-2.103, 0.656, 9.65], [-8.51, 1.106, 10.205], [-0.969, 2.279, 10.493], [-4.771, 1.241, 10.691], [-3.443, 3.614, 11.087], [-7.157, 4.637, 11.338], [-8.693, 3.572, 11.66], [-6.17, 2.981, 12.06], [-1.616, 1.71, 12.187], [-4.368, 2.526, 12.327], [-1.242, -0.034, 13.376], [-4.255, 4.234, 13.524], [-8.604, 0.925, 13.694], [-5.042, 1.53, 15.209], [-8.198, 2.312, 15.068], [-2.308, 0.862, 14.73], [-0.742, 3.45, 14.852], [-4.014, 4.832, 15.303], [-6.586, 2.761, 18.659], [-4.94, 0.209, 18.649], [-8.225, 0.198, 18.665], [-2.088, 2.126, 17.671], [-3.624, 1.04, 19.771], [-2.084, 3.482, 19.96], [-6.585, 0.993, 19.174], [-5.145, 3.424, 19.803], [-9.551, 1.035, 19.752], [-8.025, 3.42, 19.813], [-5.176, 1.628, 21.97], [-3.641, 4.02, 22.09], [-8.021, 1.621, 21.974], [-6.584, 4.1, 22.043], [-2.081, 1.595, 22.068], [-9.542, 4.03, 22.094], [-3.588, 1.049, 24.447], [-2.087, 3.443, 24.447], [-6.591, 1.049, 24.447], [-5.09, 3.443, 24.447], [-9.594, 1.049, 24.447], [-8.092, 3.443, 24.447], [-5.09, 1.847, 26.76], [-3.588, 4.241, 26.76], [-8.092, 1.847, 26.76], [-6.591, 4.241, 26.76], [-2.087, 1.847, 26.76], [-9.594, 4.241, 26.76]]}, "work_of_adhesion_is_capped": "The calculated work to part is larger than the metal's own work of cohesion, so the work of adhesion is the latter. The work to part is the interface's, and a margin of under about 0.1 J/m² doesn't settle which would break first.", "notes_on_the_results": {"warnings": ["This interface has reacted: the film has pulled 3 O and 1 Te out of place, breaking each one's shortest bond to the ceramic. So these works are not those of an intact interface.", "The ceramic's highest atom, from which the height is taken, is one O that stands 2.35 Å higher than the top of the bare face. It needn't have risen alone.", "Relaxed from where they part, the two sides would give 7.99 J/m². The work to part is less, since a side lies lower when it's relaxed as it was first made.", "The ceramic itself would cleave for less than the work of adhesion, at 1.06 J/m².", "In every placing that PET-MAD tried, some atom left its layer, so this interface is not abrupt.", "By PET-MAD's energies of known phases, these two would react, by 1.82 eV an atom. This is their contact before any new phase has grown."]}, "run_times": ["search of a film's placings with PET-MAD (60 atoms): 84 s on 16 vCPUs (AMD EPYC).", "r²SCAN+rVV10 relaxation of a slab, 7 runs (24 to 60 atoms): 27 to 447 s each on 16 vCPUs (AMD EPYC).", "r²SCAN+rVV10 levels of a slab (60 atoms): 28 s on 16 vCPUs (AMD EPYC)."]}